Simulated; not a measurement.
{"series": "Ta(N(CH3)2)4*, on the clean faces of conductors", "what_changes": "the face", "about": "These values are gathered from the members' own records, and the series may have further members that aren't given here. A pair of members is compared in the methods that have both. The methods disagree on it if two put it in opposite orders, each by more than any stated margin, and it's otherwise too close to tell if one is within that margin. Signs are counted likewise. A percentage is null where the mean size is within the margin. Agreement between methods doesn't show that they're right.", "quantities": [{"quantity": "the energy of Ta(solid) + 8 CH4(g) + 4 NH3(g) → Ta(N(CH3)2)4* + 10 H2(g), in eV", "methods_and_checks": ["Plane-wave PAW DFT. rev-vdW-DF2 made the structures and vibrations, from starts that learned potentials proposed, and r²SCAN+rVV10, optB88-vdW and RPBE are single points on those structures. optB88-vdW is close kin to rev-vdW-DF2, so their agreement shows little, and RPBE has no dispersion, so it binds large fragments too weakly. A star marks what is adsorbed. Each fragment is alone in its cell on a clean face, where a film that grows is crowded and rough. Energies are electronic, with no zero-point energy unless they say so. Against 9 binding energies of H, O and small molecules on Ru, Rh and Ir, derived from measurements, the mean absolute error was 0.33 eV (29% of the mean size) in rev-vdW-DF2, 0.49 (43%) in r²SCAN+rVV10, 0.33 (29%) in optB88-vdW and 0.29 (25%) in RPBE. In rev-vdW-DF2, all of them were too strong. RPBE's error is mostly that of NH₃ and two alkanes, which it binds too weakly or not at all. In rev-vdW-DF2, 7 differences between them of over 0.2 eV (0.61 on average) were 25% off, and 100% had the right sign. So rev-vdW-DF2 missed our pass mark (0.2 eV and 25%, with differences under 50% off and 85% right in sign). Trends between faces are barely tested. No measured case had a halogen, a precursor or a large ligand, or was on Mo or a compound. In all 26 whole reactions that were checked against tabulated enthalpies (of metal halides, carbonyls and RuO₄), all four methods put the way from the gaseous precursor to the film too far uphill, by a mean 1.6 to 1.9 eV a molecule (47% to 57% of the mean size). Their spread doesn't show this error, and how it's shared among the steps is unknown."], "members": [{"member": "Al₃Ta(110)", "rev-vdW-DF2": 5.11, "r²SCAN+rVV10": 5.86, "optB88-vdW": 4.69, "RPBE": 9.58}, {"member": "TaSi₂(10-12)", "rev-vdW-DF2": 4.87, "r²SCAN+rVV10": 5.51, "optB88-vdW": 4.45, "RPBE": 9.21}, {"member": "ε-TaN(10-11)", "rev-vdW-DF2": 3.33, "r²SCAN+rVV10": 3.79, "optB88-vdW": 2.74, "RPBE": 8.11}], "agreement": {"margin": 0.05, "all methods but RPBE": {"on_each_member's_sign": {"agree": 3, "disagree": 0}, "on_each_pair's_order": {"agree": 3, "disagree": 0}}, "all methods": {"on_each_member's_sign": {"agree": 3, "disagree": 0}, "on_each_pair's_order": {"agree": 3, "disagree": 0}}, "r²SCAN+rVV10 against rev-vdW-DF2": {"on_each_member's_sign": {"agree": 3, "disagree": 0}, "on_each_pair's_order": {"agree": 3, "disagree": 0}, "mean_difference": 0.617, "mean_absolute_difference_as_percent_of_the_mean_size": 13.9, "mean_absolute_difference_in_changes_between_members_as_percent_of_their_mean_size": 16.3}, "optB88-vdW against rev-vdW-DF2": {"on_each_member's_sign": {"agree": 3, "disagree": 0}, "on_each_pair's_order": {"agree": 3, "disagree": 0}, "mean_difference": -0.477, "mean_absolute_difference_as_percent_of_the_mean_size": 10.7, "mean_absolute_difference_in_changes_between_members_as_percent_of_their_mean_size": 9.6}, "RPBE against rev-vdW-DF2": {"on_each_member's_sign": {"agree": 3, "disagree": 0}, "on_each_pair's_order": {"agree": 3, "disagree": 0}, "mean_difference": 4.53, "mean_absolute_difference_as_percent_of_the_mean_size": 102.1, "mean_absolute_difference_in_changes_between_members_as_percent_of_their_mean_size": 24.7}}}]}